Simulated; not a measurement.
{"formula": "Zr3Au4Zn2", "space_group": "C2/m", "property": "plasma frequency and Fermi velocity", "method": {"name": "r²SCAN", "program": "The DFT code and BoltzTraP2 26.3.1", "known_error": "In our tests on 28 metals, its plasma frequencies missed the measured ones by 13% in the median and were mostly too high, most of all in the magnets Fe and FeSn, at 1.7 and 2.6 times the measured."}, "notes": ["BoltzTraP2 interpolated the bands from 956 irreducible k-points. The sums over the Fermi surface are at 300 K, without spin–orbit coupling. The plasma frequency is Drude's, unscreened. All electrons are taken to have one mean free path λ, which isn't calculated. Correlations that make electrons heavier are left out.", "These are the figures of the magnetic order that is given, and can change much with that order."], "caution": "The crystal's structure or ground state is in some doubt; see the notes after the results.", "structure": {"cell": {"a": 9.898, "b": 4.615, "c": 8.489, "beta": 124.25}, "sites": [["Zr", "2a", 0, 0, 0], ["Zr", "4i", 0.3354, 0, 0.3315], ["Au", "4i", 0.0639, 0, 0.3899], ["Au", "4i", 0.2874, 0, 0.9425], ["Zn", "4i", 0.3875, 0, 0.7176]], "relaxed_in": "r²SCAN", "starting_structure": "a calculated one from the Alexandria database"}, "values": {"plasma_frequency_eV": 3.78, "rms_fermi_velocity_1e5_m_per_s": 5.37, "resistivity_times_mean_free_path_1e-16_ohm_m2": 20.2, "lowest_plasma_frequency_eV": 3.22, "highest_plasma_frequency_eV": 4.53, "resistivity_times_mean_free_path_along_best_axis_1e-16_ohm_m2": 14.2, "resistivity_times_mean_free_path_along_worst_axis_1e-16_ohm_m2": 26.9, "spin_polarisation_of_current_percent": 1}, "ground_state": {"method": "r²SCAN", "program": "dft", "energy_above_hull_meV_per_atom": 0, "magnetic_order": "ferrimagnetic", "kind_of_order_is_decided_in_this_method": false}, "notes_on_the_results": {"notes": ["The plasma frequency is 4.53 eV at 18° from the normal to the bc plane, 3.45 along b and 3.22 at 18° from c, with a root mean square of 3.78.", "The resistivity times λ is 14.2 × 10⁻¹⁶ Ω m² at 17° from the normal to the bc plane, 24.4 along b and 26.9 at 17° from c, with a harmonic mean of 20.2.", "The mean plasma frequency is 2.66 eV for the spin of the positive moments and 2.69 eV for the spin of the negative moments, which add in squares. In these sums the two spins have 0.16 and 0.18 states per eV and atom, with root-mean-square velocities of 5.45 and 5.30 × 10⁵ m/s. With one relaxation time, the current's spin polarisation is 1%, in favour of the spin of the negative moments.", "The remaining notes are on the crystal's structure and ground state.", "The magnetic order is undecided, since the lowest states are too close to rank with confidence. DFT often gives a metal weak moments that the real one lacks, so this one's may not be real."]}, "run_times": {"this_property": ["r²SCAN single point with band energies, 6 runs (9 atoms, 576 k-points, spin-polarised): from 42 s (bands at 478 k-points) to 59 s (bands at 320 k-points) on 16 vCPUs (AMD EPYC), summing to 4.9 min.", "BoltzTraP2, band interpolation and Boltzmann transport, 3 runs (9 atoms, 12 bands): from 13 s (375 irreducible k-points) to 15 s (956 irreducible k-points) on 4 vCPUs (AMD EPYC), summing to 42 s.", "Together these used 81 vCPU-minutes."]}}